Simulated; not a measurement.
{"formula": "NaP5", "space_group": "Pnma", "property": "relaxed structure and formation energy", "method": {"name": "r²SCAN", "program": "dft", "known_error": "On compounds other than oxides and halides in our tests, it missed measured formation enthalpies by 0.06 eV per atom and volumes by 1.6% on average. Its competing phases and elements may have used one too. Put on one zero, their energies agreed within 0.13 meV per atom in nine of ten, but about one magnetic run in fifty ended in another state."}, "notes": ["A learned potential took the relaxation's first steps, and DFT finished it. No distortion of lower symmetry was looked for, except any that an order of spins or orbitals brings, so the crystal may be unstable against one.", "The hull is built from a list of measured and predicted phases of these elements, in the same method. Most of those were relaxed by a learned potential and then loosely by DFT, which in a few left the potential's cell as it was.", "A label such as P1 counts that element's sites, in the structure's order.", "The measured crystal that matches it was made under high pressure, and may be only metastable at normal pressure.", "The formation energy is relative to bcc Na and black P (measured enthalpies usually start from red P or else from white P, which lies higher).", "The gap in r²SCAN is typically 20 to 30% too narrow, by our tests."], "structure": {"cell": {"a": 10.988, "b": 6.54, "c": 7.042}, "sites": [["Na", "4c", 0.0745, 0.25, 0.0948], ["P", "4c", 0.1898, 0.25, 0.479], ["P", "4c", 0.3136, 0.25, 0.9336], ["P", "4c", 0.36, 0.25, 0.6329], ["P", "8d", 0.0827, 0.513, 0.5919]], "relaxed_in": "r²SCAN", "before_relaxation": {"source": "a measured one from the Crystallography Open Database", "space_group": "Pnma", "cell": {"a": 10.993, "b": 6.524, "c": 6.903}, "sites": [["Na", "4c", 0.075, 0.25, 0.0849], ["P", "4c", 0.1884, 0.25, 0.4751], ["P", "4c", 0.3131, 0.25, 0.9369], ["P", "4c", 0.3597, 0.25, 0.631], ["P", "8d", 0.0822, 0.5113, 0.5955]]}}, "values": {"formation_energy_eV_per_atom": -0.248, "energy_above_hull_meV_per_atom": 10, "cohesive_energy_eV_per_atom": 3.25, "band_gap_eV": 1.59, "gap_is_direct": false, "least_direct_gap_eV": 1.6, "density_g_per_cm3": 2.33, "volume_Å3_per_atom": 21.09, "magnetic_order": "none", "dimensions_of_bonding": 3, "is_polar": false, "nearest_neighbours_Å": {"P–P": 2.16, "Na–P": 2.85}, "neighbours": {"Na": "7 P at 2.85 to 3.36 Å [distorted NaP₇ pentagonal bipyramid; 4 more P at 3.90 to 3.94 Å]", "P1": "3 P (1 at 2.16 and 2 at 2.23 Å) and 1 Na at 2.99 Å", "P2": "3 P (1 at 2.18 and 2 at 2.22 Å) and 1 Na at 2.86 Å", "P3": "2 P at 2.16 and 2.18 Å (107° apart) and 3 Na (1 at 2.85 and 2 at 3.36 Å)", "P4": "3 P (1 at 2.22, 1 at 2.23 and 1 at 2.24 Å) and 1 Na at 3.20 Å"}, "shortest_distances_of_other_pairs_Å": {"Na–Na": 3.89}, "lowest_mixture_of_other_formulas": [{"formula": "NaP7", "space_group": "I4_1/acd", "share_of_atoms": 0.533, "formation_energy_eV_per_atom": -0.208, "structure_is_from": "the Materials Project"}, {"formula": "Na3P11", "space_group": "Pbcn", "share_of_atoms": 0.467, "formation_energy_eV_per_atom": -0.315, "structure_is_from": "the Materials Project"}], "energy_above_that_mixture_meV_per_atom": 10}, "measured": ["Measured at an unlisted temperature: a = 10.993 Å, b = 6.524 Å and c = 6.903 Å (Journal of Alloys and Compounds 370, 110, 2004; COD 1533349). That crystal was made under high pressure. The relaxed volume is 2.2% larger. In the measured cell, the relaxed fractional coordinates put every atom within 0.07 Å of its measured place."], "notes_on_the_results": {"notes": ["Through its 7 P, Na shares edges with 2 Na, and corners with 2 Na.", "Learned potentials relaxed some other structures of this formula and put them higher, and DFT didn't calculate them. The nearest is in space group Pna2_1, and is estimated to lie about 110 meV per atom higher.", "The relaxed crystal is itself among the listed phases, one from the Materials Project, and the Materials Project or the COD lists a sample in its space group.", "No moments survive from a start with parallel spins.", "The band gap is indirect, from a point near k = (0.25, 0, 0.33) to a point near k = (0.19, 0, 0.42). At their nearest, the two edges' k-points lie 0.08 Å⁻¹ apart. The least direct gap lies at a point near k = (0.17, 0, 0.39). Here k is in the reciprocal axes of the conventional cell."]}, "run_times": {"relaxation_and_ground_state": ["The learned potential PET-MAD, first guess at the structure, which DFT may not use (24 atoms): 10 s on 4 vCPUs (AMD EPYC).", "r²SCAN single point, 2 runs (24 atoms): 22 s (18 k-points, spin-polarised) and 28 s (72 k-points) on 4 vCPUs (AMD EPYC).", "r²SCAN relaxation (24 atoms, 18 k-points, 9 steps): 10 s on 16 vCPUs (AMD EPYC).", "r²SCAN single point with band energies, 3 runs (24 atoms, 24 k-points): from 8 s (bands at 20 k-points) to 13 s (bands at 45 k-points) on 16 vCPUs (AMD EPYC), summing to 30 s.", "Together these used 15 vCPU-minutes."]}}